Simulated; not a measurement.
{"formula": "YFe3(BO3)4", "space_group": "R32", "property": "band gap", "method": {"name": "HSE06, without phonons or spin–orbit coupling", "program": "dft", "known_error": "In our tests on 44 magnetic insulators of 3d metals, HSE06 missed the measured gap, mostly an edge of absorption, by 0.7 eV on average, and was usually too wide."}, "notes": ["Whether the gap is direct is judged in the zone of the magnetic cell, which is twice as large as the crystal's primitive cell and folds its bands.", "Excitations within a partly filled d shell can absorb light far below this gap.", "The remaining notes are on the crystal's structure and ground state.", "r²SCAN+U can choose the wrong magnetic order, or give one to a crystal that really has none."], "structure": {"cell": {"a": 9.555, "c": 7.577}, "sites": [["Y", "3a", 0, 0, 0], ["Fe", "9d", 0.5481, 0, 0], ["B", "3b", 0, 0, 0.5], ["B", "9e", 0.4499, 0, 0.5], ["O", "9e", 0.5933, 0, 0.5], ["O", "9e", 0.8561, 0, 0.5], ["O", "18f", 0.0229, 0.2094, 0.1808]], "relaxed_in": "r²SCAN+U (U = 2.5 eV on Fe)", "starting_structure": "a calculated one from the Materials Project"}, "values": {"band_gap_eV": 3.78, "gap_type": "direct", "least_direct_gap_eV": 3.78, "sizes_of_the_largest_moments_within_atomic_spheres_μB": {"Fe": 4.08}}, "ground_state": {"method": "r²SCAN+U", "program": "dft", "energy_above_hull_meV_per_atom": 17, "band_gap_eV": 2.69, "magnetic_order": "antiferromagnetic"}, "run_times": {"this_property": ["HSE06 single point with band energies (40 atoms, 3×3×3 k-mesh, bands at 3 k-points, spin-polarised): 98 s on 16 vCPUs (AMD EPYC)."]}}